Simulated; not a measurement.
{"formula": "Cs4Zr6BBr17", "space_group": "P-42_1m", "property": "relaxed structure and formation energy", "method": {"name": "r²SCAN+rVV10", "program": "dft"}, "notes": ["A learned potential took the relaxation's first steps, and DFT finished it. No distortion of lower symmetry was looked for, except any that an order of spins or orbitals brings, so the crystal may be unstable against one.", "The hull is built from a list of measured and predicted phases of these elements, in the same method. Most of those were relaxed by a learned potential and then loosely by DFT, which in a few left the potential's cell as it was.", "In our tests the cohesive energies of 22 transition metals missed by 0.4 eV per atom on average, and a compound carries its elements' errors in proportion.", "A label such as Zr1 counts that element's sites, in the structure's order.", "Our list of phases has no other structure of this formula, so none was compared.", "The gap of a halide in r²SCAN+rVV10 is typically 25 to 35% too narrow, by our tests."], "structure": {"cell": {"a": 12.545, "c": 11.512}, "sites": [["Cs", "8f", 0.024, 0.2231, 0.1611], ["Zr", "4e", 0.0936, 0.5936, 0.5191], ["Zr", "4e", 0.0937, 0.5937, 0.8059], ["Zr", "4e", 0.3687, 0.8687, 0.3406], ["B", "2c", 0, 0.5, 0.6626], ["Br", "2a", 0, 0, 0], ["Br", "2c", 0, 0.5, 0.3296], ["Br", "2c", 0, 0.5, 0.9955], ["Br", "4e", 0.2053, 0.7053, 0.3366], ["Br", "4e", 0.2075, 0.7075, 0.9779], ["Br", "4e", 0.2128, 0.7128, 0.6634], ["Br", "8f", 0.0408, 0.2403, 0.4989], ["Br", "8f", 0.045, 0.2431, 0.8242]], "relaxed_in": "r²SCAN+rVV10", "before_relaxation": {"source": "a calculated one from the Materials Project", "space_group": "P-42_1m", "cell": {"a": 12.864, "c": 11.82}, "sites": [["Cs", "8f", 0.021, 0.2194, 0.1608], ["Zr", "4e", 0.0919, 0.5919, 0.5218], ["Zr", "4e", 0.092, 0.592, 0.8027], ["Zr", "4e", 0.3711, 0.8711, 0.3407], ["B", "2c", 0, 0.5, 0.6617], ["Br", "2a", 0, 0, 0], ["Br", "2c", 0, 0.5, 0.3367], ["Br", "2c", 0, 0.5, 0.9878], ["Br", "4e", 0.2055, 0.7055, 0.3402], ["Br", "4e", 0.2048, 0.7048, 0.9715], ["Br", "4e", 0.2088, 0.7088, 0.6625], ["Br", "8f", 0.0406, 0.2461, 0.5016], ["Br", "8f", 0.0443, 0.2479, 0.8203]]}}, "values": {"formation_energy_eV_per_atom": -1.777, "energy_above_hull_meV_per_atom": 0, "cohesive_energy_eV_per_atom": 4.29, "band_gap_eV": 1.18, "gap_is_direct": false, "least_direct_gap_eV": 1.23, "density_g_per_cm3": 4.49, "volume_Å3_per_atom": 32.35, "magnetic_order": "none", "dimensions_of_bonding": 3, "is_polar": false, "nearest_neighbours_Å": {"Zr–B": 2.33, "Zr–Br": 2.68, "Cs–Br": 3.37}, "neighbours": {"Cs": "11 Br at 3.37 to 4.35 Å", "Zr1, Zr2 and Zr3": "1 B at 2.33 to 2.34 Å, 5 Br at 2.68 to 2.90 Å and 4 Zr at 3.29 to 3.32 Å [ZrBBr₅ octahedron, angles 81 to 98°]", "B": "6 Zr (2 at 2.33 and 4 at 2.34 Å)", "Br1": "4 Cs at 3.37 Å", "Br2 and Br3": "2 Zr at 2.74 Å (75° apart) and 4 Cs at 3.97 to 3.99 Å", "Br4": "2 Zr at 2.89 and 2.90 Å (132° apart) and 2 Cs at 3.63 Å", "Br5": "1 Zr at 2.83 Å and 4 Cs (2 at 3.69 and 2 at 3.73 Å)", "Br6": "2 Zr at 2.68 and 2.69 Å (76° apart) and 2 Cs at 3.87 Å", "Br7": "2 Zr at 2.69 and 2.70 Å (75° apart) and 1 Cs at 3.90 Å", "Br8": "2 Zr at 2.69 and 2.70 Å (76° apart) and 3 Cs (1 at 3.90, 1 at 4.03 and 1 at 4.35 Å)"}, "lowest_mixture_of_other_formulas": [{"formula": "CsZr6BBr14", "space_group": "Cmce", "share_of_atoms": 0.786, "formation_energy_eV_per_atom": -1.689, "structure_is_by_analogy": true}, {"formula": "CsBr", "space_group": "Pm-3m", "share_of_atoms": 0.214, "formation_energy_eV_per_atom": -2.06, "structure_is_from": "the Materials Project"}], "energy_above_that_mixture_meV_per_atom": -8}, "notes_on_the_results": {"notes": ["Through their 5 Br, Zr1 and Zr3 each share corners with 5 Zr (Zr–Br–Zr 75 to 132°). Through its 5 Br, Zr2 shares corners with 4 Zr (Zr–Br–Zr 75 to 76°). That count leaves out Cs and B.", "The formation energy is relative to bcc Cs, ω-Zr (lower in r²SCAN+rVV10 than its usual form), α-rhombohedral B and solid Br₂.", "The relaxed crystal is itself among the listed phases, one from the Materials Project, and the Materials Project or the COD lists a sample in its space group.", "No lower state came from starting with parallel or opposed spins.", "The band gap is indirect, from Z to M. The least direct gap lies at Z."], "on_the_method": {"known_error": "On compounds with a large volume per atom in our tests, it missed measured formation enthalpies by 0.06 eV per atom and volumes by 1.7% on average. Its competing phases and elements may have used any of our builds. Put on one zero, their energies agreed within 0.13 meV per atom in nine of ten, but about one magnetic run in fifty ended in another state."}}, "run_times": {"relaxation_and_ground_state": ["The learned potential PET-MAD, first guess at the structure, which DFT may not use (56 atoms): 12 s on 4 vCPUs (Intel Xeon).", "r²SCAN+rVV10 single point, 3 runs (56 atoms): from 23 s (4 k-points, spin-polarised, light settings) to 40 s (36 k-points) on 16 vCPUs (AMD EPYC), summing to 94 s.", "r²SCAN+rVV10 single point (56 atoms, 4 k-points, light settings): 28 s on 4 vCPUs (AMD EPYC).", "r²SCAN+rVV10 relaxation (56 atoms, 8 k-points, 6 steps): 36 s on 16 vCPUs (AMD EPYC).", "r²SCAN+rVV10 single point with band energies, 2 runs (56 atoms, 8 k-points): 61 s (bands at 20 k-points) and 64 s (bands at 26 k-points) on 16 vCPUs (AMD EPYC).", "Together these used 71 vCPU-minutes."]}}